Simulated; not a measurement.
{"formula": "LiLa2HO3", "space_group": "Immm", "property": "lattice thermal conductivity", "of": {"temperature_K": 300}, "method": {"name": "the phonons' Boltzmann equation with three-phonon, four-phonon and isotope scattering, and wave-like tunnelling between branches, on forces from r²SCAN", "program": "The DFT code, phono3py 4.13 and FourPhonon 1.3, with our own scripts for the force constants", "known_error": "In our tests near 300 K, some in PBEsol, crystals that were too anharmonic for this method or had imaginary modes came out at 0.3 to 4 times the measured value."}, "notes": ["The crystal is taken as perfectly ordered, and any mixing of its elements on one kind of site, as in a solid solution, would usually lower the conductivity, and greatly if their masses differ widely.", "Wavevectors q are in the reciprocal axes of the conventional cell.", "The remaining notes are on the crystal's structure and ground state.", "The gap in r²SCAN is typically 20 to 30% too narrow, by our tests."], "caution": "Some of these results are doubtful; see the notes after them.", "values": {"conductivity_W_per_m_K": null}, "structure": {"cell": {"a": 3.569, "b": 3.77, "c": 12.906}, "sites": [["Li", "2a", 0, 0, 0], ["La", "4i", 0, 0, 0.3636], ["O", "2d", 0.5, 0, 0.5], ["O", "4i", 0, 0, 0.1768], ["H", "2b", 0, 0.5, 0.5]], "relaxed_in": "r²SCAN", "starting_structure": "a calculated one from the Materials Project"}, "ground_state": {"method": "r²SCAN", "program": "dft", "energy_above_hull_meV_per_atom": 0, "magnetic_order": "none"}, "notes_on_the_results": {"notes": ["The conductivity isn't settled, since the calculation gives its phonons a mean width of 11.7% of their frequencies, which is too wide for the method, whose limit is 8%. That width may be the method's error, since the crystal has stiff bonds, with phonons up to 1366 cm⁻¹, and where such bonds swing, as in a molecular ion, this method can overstate four-phonon scattering. Without four-phonon scattering, whose calculated rates are unsure once they are so high, the mean width would be 3.1%. The fitted force constants give no imaginary phonon.", "The solution itself came to 4.22 W/(m K), as a mean over directions. That and the figures below may be far off, and count as no values. In our tests, crystals that were too anharmonic mostly came out at 0.4 to 0.9 times their measured conductivities, but CuI at 4 times. The force constants were fitted to the forces in 148 randomly displaced supercells, with Born charges found by perturbation theory with r²SCAN.", "By direction, the solution came to 4.23 W/(m K) along a, 4.31 along b and 4.11 along c.", "The heat capacity is 2.51 MJ/(m³ K). In displacements as large as classical thermal motion's, the cubic forces are 13% of the harmonic ones. The strongest bonds set that figure, which says little of a loosely held atom. Over all the modes, most of which carry little heat, the phonons' widths are on average 11.7% of their frequencies, and would be 3.1% without four-phonon scattering. Four-phonon collisions make 22% of the scattering of those that carry the heat.", "Half of the heat is carried by phonons below 59 cm⁻¹, and nine tenths below 416, in a spectrum that reaches 1366 and whose widest gap runs from 1049 to 1347. Half is carried by free paths of over 36 nm, in modes that hold 0.51% of the heat capacity. Half is carried by phonons that are faster than 3.4 km/s, and half by those that live longer than 8.0 ps. These medians follow whichever modes still carry the heat, so more scattering can raise them.", "By frequency, in steps of 100 cm⁻¹ from zero, the shares of the heat are 66, 16, 4, 4, 6 and 3%, with 2% above 600. By branch, counted from the lowest at each wavevector, the first 6 carry 15, 32, 22, 2, 8 and 1%, and the other 15 together 20%.", "These are the 8 modes with the largest shares of the heat on this mesh of 1,950 wavevectors, each with its number of equivalent wavevectors, its frequency, speed and lifetime, and their joint share: branch 2 at q = (0, 1/13, 0), ×2, 26 cm⁻¹, 3.8 km/s, 99 ps, 3.9%; branch 2 at q = (0, 0, 1/5), ×2, 20 cm⁻¹, 3.7 km/s, 140 ps, 3.7%; branch 3 at q = (0, 1/13, 1/5), ×4, 53 cm⁻¹, 6.0 km/s, 20 ps, 3.0%; branch 2 at q = (1/15, 1/13, 1/5), ×8, 40 cm⁻¹, 3.7 km/s, 28 ps, 2.9%; branch 3 at q = (1/15, 0, 0), ×2, 40 cm⁻¹, 6.3 km/s, 29 ps, 2.9%; branch 3 at q = (0, 0, 1/5), ×2, 32 cm⁻¹, 6.2 km/s, 32 ps, 2.3%; branch 3 at q = (1/15, 0, 1/5), ×4, 50 cm⁻¹, 6.0 km/s, 16 ps, 2.3%; branch 2 at q = (1/15, 1/13, 0), ×4, 36 cm⁻¹, 3.8 km/s, 36 ps, 2.2%. The modes nearest Γ also stand for the longer waves that the mesh misses, so their shares, and those of the lowest frequencies, depend on the mesh. The four-phonon rates are sampled at random, so the lifetime and share of a mode that is scattered mostly that way can be far off.", "It would be 48% higher without four-phonon scattering, 2% higher with one isotope of each element, and the same by relaxation times, which treat every collision as resisting the flow. The rise without four-phonon scattering is more than those collisions' share suggests, partly since it rests on modes with little other scattering, which are sampled coarsely. Tunnelling between modes gives 10% of it, or 0.43 W/(m K), which is left out of the shares of the heat above. Our own correction for the longest sound waves, which phono3py's mesh samples poorly, gives 13% of the conductivity. In grains of 100 nm, whose walls scatter every phonon, it is 2.99 W/(m K), or 71% as much. That includes 0.43 W/(m K) of tunnelling, which was calculated again with the walls' scattering added to the modes' widths. Of the heat in those grains, tunnelling aside, half is carried below 100 cm⁻¹ and nine tenths below 465, and the lowest three branches carry 54%. With tunnelling, the conductivity within such a grain is 3.10 W/(m K) along a, 3.05 along b and 2.81 along c. Tunnelling isn't calculated again for the mean values without four-phonon scattering and with one isotope of each element, but is held at 0.43 W/(m K).", "By the fitted force constants, the lowest optical mode at Γ is 95 cm⁻¹, moving the atoms mostly along a, with 99% of its kinetic energy on La; and the lowest mode of the waves that double the cell, at the zone-boundary point q = (0, 0, 1), is 70 cm⁻¹, moving the atoms mostly along a, with 93% of its kinetic energy on La. A mode can be low because its atoms are heavy, so these shares needn't show which atom is held most loosely.", "At 300 K its phonons are strongly damped. Heat then also shifts their frequencies, which is left out, and can change the value by a third or more. The widths and the four-phonon share may be too high, and the conductivity too low, since the crystal has stiff bonds, with phonons up to 1366 cm⁻¹, and where such bonds swing, as in a molecular ion, this method can overstate four-phonon scattering. Hydrogen's zero-point motion is large, and its effect on the force constants is left out. In our test, r²SCAN gave LiH 1.5 times its measured conductivity, and NaH 3 times a pressed pellet's.", "A separate calculation of its harmonic spectrum, by frozen waves, found no imaginary mode at its own wavevectors."]}, "run_times": {"this_property": ["Drawing of randomly displaced supercells: 1 s on 4 vCPUs (Intel Xeon).", "r²SCAN single point, 152 runs: from 5 s (21 atoms, 12 k-points) to 30 s (35 atoms, 15 k-points) on 4 vCPUs (AMD EPYC), summing to 34 min.", "r²SCAN DFPT permittivity and Born charges with their ground state (7 atoms, 100 k-points, further k-points of its own for the field's response): 15 s on 4 vCPUs (AMD EPYC).", "phono3py and FourPhonon, phonon Boltzmann transport with three-phonon scattering and randomly sampled four-phonon processes, after a fit of force constants to given forces (7 atoms, 1,950 three-phonon q-points): 6.2 min on 16 vCPUs (AMD EPYC).", "Together these used 3.9 vCPU-hours."]}}